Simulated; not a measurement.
{"formula": "K2PbMnCl6", "space_group": "C2/m", "property": "altermagnetism and spin splitting", "method": {"name": "r²SCAN+U+rVV10 (U = 1.7 eV on Mn)", "program": "dft", "known_error": "Its classing of a given order agreed with a second analysis for all 137 antiferromagnets in our tests, so it is as sure as the calculated order and structure."}, "notes": ["The values leave out spin–orbit coupling.", "The remaining notes are on the crystal's structure and ground state.", "In our tests on five chlorides and bromides, the gap in r²SCAN with a U was up to 1.5 eV too narrow.", "With spin–orbit coupling a gap in r²SCAN+U+rVV10 is usually too narrow, so it needn't be nearer the real one than the gap without.", "r²SCAN+U+rVV10 can choose the wrong magnetic order, or give one to a crystal that really has none."], "structure": {"cell": {"a": 12.497, "b": 7.33, "c": 7.462, "beta": 124.44}, "sites": [["K", "4i", 0.2441, 0, 0.7254], ["Pb", "2a", 0, 0, 0], ["Mn", "2d", 0, 0.5, 0.5], ["Cl", "4i", 0.2689, 0, 0.1613], ["Cl", "8j", 0.0605, 0.2602, 0.3287]], "relaxed_in": "r²SCAN+U+rVV10 (U = 1.7 eV on Mn)", "starting_structure": "a calculated one from the Alexandria database"}, "values": {"is_altermagnet": false, "largest_spin_moment_within_a_sphere_μB": 4.48}, "ground_state": {"method": "r²SCAN+U+rVV10", "program": "dft", "energy_above_hull_meV_per_atom": 42, "magnetic_order": "antiferromagnetic"}, "notes_on_the_results": {"notes": ["In the calculated order, spins are parallel out to 7.33 Å, and opposed in all of the Mn–Mn pairs at 7.44 Å and in all at 7.46 Å. The real crystal's pattern can be another.", "It isn't an altermagnet, since a translation takes one spin's atoms to the other's, which makes the two spins' bands the same at every k-point. None of the orders that were searched is one."]}}